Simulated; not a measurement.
{"formula": "Cr2AlC", "space_group": "P6_3/mmc", "property": "dilute substitutional solute", "of": {"solute": "F", "on_the_site_of": "C"}, "method": {"name": "r²SCAN supercell, relaxed in a fixed cell and corrected for its strain", "program": "dft", "known_error": "In pure non-magnetic metals, plain r²SCAN missed 22 measured heats of solution by 0.13 eV on average and up to 0.5, 32 changes of volume by 0.6 Å³ and up to 3.8, with transition metals' the worst, and 18 bindings with a vacancy by 0.07 eV and up to 0.2, and all three heats at saturation were 0.3 to 0.7 eV too high; no compound was checked; no magnet was checked in this functional."}, "notes": ["One atom of F took the place of one of C in an antiferromagnetic supercell of 96 atoms that repeats every 9.9 Å, and the atoms were relaxed in the fixed cell.", "No site between the atoms was calculated. Each relaxation kept its starting symmetry, so a lower form with less would have been missed. Zero-point motion and the entropy of vibrations are left out.", "The remaining notes are on the crystal's structure and ground state.", "r²SCAN can give a metal moments that are too large, or that the real one lacks, and can choose the wrong order."], "caution": "The crystal's structure or ground state is in some doubt; see the notes after the results.", "values": {"replaces": "C", "heat_of_solution_from_its_element_eV": -0.77, "chemical_potential_of_the_replaced_atom_for_that_heat_from_its_element_eV": -0.06, "heat_of_solution_at_saturation_eV": 4.23, "change_of_volume_Å3_per_solute_atom": 9.4}, "structure": {"cell": {"a": 2.852, "c": 12.795}, "sites": [["Cr", "4f", "1/3", "2/3", 0.5857], ["Al", "2c", "1/3", "2/3", 0.25], ["C", "2a", 0, 0, 0]], "relaxed_in": "r²SCAN", "starting_structure": "a calculated one from the Materials Project"}, "ground_state": {"method": "r²SCAN", "program": "dft", "energy_above_hull_meV_per_atom": 0, "magnetic_order": "antiferromagnetic"}, "notes_on_the_results": {"notes": ["Its heat of solution on C is −0.77 eV, counted from F₂ molecules, so dissolving it gives off heat. That is for the growth of the host that favours the solute most, with a chemical potential, counted from the element at 0 K, of −0.06 eV for C, in equilibrium with elemental Cr and solid CrAl (structure by analogy). At saturation the heat on C is 4.23 eV, with chemical potentials, counted from the elements at 0 K, of −5.01 eV for F and −0.06 eV for C, in equilibrium with elemental Cr, solid CrAl (structure by analogy) and solid AlF₃ from the Materials Project. That heat depends on how stable solid CrAl really is, for which only a predicted structure was used. The higher that is, the less dissolves there. The other elements' sites weren't calculated, and may be cheaper.", "Relaxing moves the nearest atoms: 6 Cr by 0.18 Å outwards on average. By the cell's stress and the host's bulk modulus, each atom of F would swell the crystal by 9.4 Å³, or 83% of a mean atom's volume. For the fixed cell's strain, 0.03 eV has been taken off its energy there. For so large a misfit, larger cells changed the heats by up to 0.2 eV in our tests. The F itself has next to no moment. The cell has a net moment of 4.93 μB.", "The remaining notes are on the crystal's structure and ground state.", "In its magnetic order, a distortion strains the crystal by up to 0.2% and shifts atoms by up to 0.04 Å, which is averaged out in the structure that is given."]}, "run_times": {"this_property": ["Choice of a supercell: 2 s on 16 vCPUs (Intel Xeon).", "r²SCAN single point, 4 runs (spin-polarised): from 21 s (16 atoms, 864 k-points) to 7.0 min (96 atoms, 144 k-points) on 16 vCPUs (AMD EPYC), summing to 8.1 min.", "r²SCAN relaxation in a fixed cell, 2 runs (96 atoms, 16 k-points, spin-polarised): 3.1 min (5 steps) and 3.2 min (7 steps) on 16 vCPUs (AMD EPYC).", "Together these used 3.9 vCPU-hours.", "Its runs, timed or not, include those on the perfect crystal, but not any shared ones behind its elements' energies and its competing phases."]}}